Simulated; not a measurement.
{"formula": "Y4In", "space_group": "C2/m", "property": "electric field gradients and quadrupole couplings", "method": {"name": "r²SCAN", "program": "dft", "known_error": "These runs use the DFT code's usual PAW data, as the ground state did."}, "notes": ["The gradients are for atoms at rest. Vzz is the tensor's principal value of largest size. A coupling is the size of eQVzz/h, for the isotope's tabulated quadrupole moment Q (Stone, IAEA, INDC(NDS)-0833, 2021). A site's number counts its element's sites in the structure's order.", "Spin–orbit coupling is left out, which can move the gradients at and beside In. In our tests it moved some heavy elements' by next to nothing, and Bi's in Bi₂Se₃ by over half.", "The gradients are those of the magnetic state, whose order, uneven filling of the orbitals or slight distortion can give a site a gradient or an asymmetry that the structure's symmetry forbids. Where it makes a site's atoms differ, the largest is given. An NQR line leaves out the hyperfine field of that order, which would split it.", "The remaining notes are on the crystal's structure and ground state.", "r²SCAN can give a metal moments that are too large, or that the real one lacks, and can choose the wrong order."], "caution": "Some of these results are doubtful; see the notes after them.", "structure": {"cell": {"a": 17.95, "b": 4.902, "c": 6.937, "beta": 100.94}, "sites": [["Y", "2a", 0, 0, 0], ["Y", "2c", 0, 0, 0.5], ["Y", "4i", 0.1928, 0, 0.0986], ["Y", "4i", 0.2017, 0, 0.6005], ["Y", "4i", 0.4003, 0, 0.2074], ["In", "4i", 0.4024, 0, 0.7024]], "relaxed_in": "r²SCAN", "starting_structure": "a calculated one from the Alexandria database"}, "values": {"sites": {"Y1": {"Vzz_1e21_V_per_m2": 1.49, "asymmetry": 0.5}, "Y2": {"Vzz_1e21_V_per_m2": 2.33, "asymmetry": 0.57}, "Y3": {"Vzz_1e21_V_per_m2": 2.01, "asymmetry": 0.57}, "Y4": {"Vzz_1e21_V_per_m2": -1.39, "asymmetry": 0.83}, "Y5": {"Vzz_1e21_V_per_m2": -1.49, "asymmetry": 0.66}, "In": {"Vzz_1e21_V_per_m2": 2.72, "asymmetry": 0.73, "Vzz_axis": "at 69° to its shortest bond (to Y)", "isotope": "115In", "quadrupole_coupling_size_MHz": 50.7, "highest_NQR_line_MHz": 8.07}}}, "ground_state": {"method": "r²SCAN", "program": "dft", "energy_above_hull_meV_per_atom": 71, "magnetic_order": "ferromagnetic"}, "notes_on_the_results": {"notes": ["By Löwdin's projections in the DFT code, In's p orbital along the axis of Vzz holds 0.89 electrons, and the two across it 0.92 each on average. These counts move charge from anions to cations, so they compare only between sites with like neighbours, and to about 0.03 electron. In our tests an imbalance of under 0.2 electron followed the gradient poorly.", "At Y1, Y2, Y3, Y4 and Y5, a coarser mesh of k-points may change the gradient by up to a quarter, or by 0.04 × 10²¹ V/m² where it is small.", "Where the asymmetry is near 1, Vzz's sign and axis say little."]}, "run_times": {"this_property": ["r²SCAN single point with electric field gradients (10 atoms, 1,500 k-points, spin-polarised): 5.0 min on 16 vCPUs (Intel Xeon).", "r²SCAN single point with electric field gradients on a coarser k-mesh as a check (10 atoms, 756 k-points, spin-polarised): 3.2 min on 16 vCPUs (Intel Xeon).", "r²SCAN single point (10 atoms, 384 k-points, spin-polarised): 90 s on 16 vCPUs (AMD EPYC).", "Together these used 2.6 vCPU-hours."]}}